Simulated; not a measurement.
{"molecule": "TaClBr", "what": "How bromochlorotantalum ionises, takes up an electron and breaks into ions, in the gas", "formula": "BrClTa", "about": "Each species is calculated as one molecule in vacuum, in its lowest form found. Molecules are chosen to fill series, and some have never been made.", "series": ["The ions of MClBr, in the gas", "The ions of TaClX, in the gas", "The ions of TaClₙBr, in the gas", "The ions of TaCl₂₋ₙBrₙ, in the gas", "The ions of TaClBrₙ, in the gas", "Ions by the loss of Cl from MClBr, in the gas", "Ions by the loss of Cl from TaClX, in the gas", "Ions by the loss of Cl from TaClₙBr, in the gas", "Ions by the loss of Cl from TaClBrₙ, in the gas", "Ions by the loss of Br from MClBr, in the gas", "Ions by the loss of X from TaClX, in the gas", "Ions by the loss of Br from TaClₙBr, in the gas", "Ions by the loss of Br from TaClBrₙ, in the gas"], "method": {"program": "PySCF 2.15.1, with density fitting. Our own code converges most of its orbitals, by direct minimisation, moves the atoms, and does some of its sums in a faster order.", "structures": "Relaxed in ωB97X-D3(BJ) and def2-TZVP (def2-SVP on C and H past 12 atoms), with core potentials beyond Kr, and with diffuse s and p functions for an anion. Differences of its forces gave the harmonic vibrations. Hirshfeld's charges and spins rest on spherical, spin-restricted Hartree–Fock atoms in their ground configurations, with fractional fillings.", "search": "A neutral's shapes, conformers and spins were searched with the learned potential OrbMol-v2, and then with DFT. Each ion was relaxed in its likely spins, first in def2-SVP, from the neutral's structure, from forms that the potential proposed and, with up to 8 atoms, from stretched and bent ones. It's the lowest form that any start reached, even if its bonds changed. Other isomers weren't searched for, and may lie lower.", "energies": "Differences of single points on those structures, with all electrons and scalar relativity (X2C), in x2c-TZVPPall with diffuse s, p and d functions (on H, x2c-TZVPall with a diffuse s). Each electronic state is the lowest found in ωB97X-D3(BJ), and the other methods start from it. Open shells are unrestricted, and so is a singlet where that was found to lower it. The main method is ωB97M-V, whose VV10 term is added after convergence, and B2GP-PLYP is a double hybrid. Each species has the spin that is lowest in ωB97M-V, unless all three other functionals put another lower. PBE0, and r²SCAN more so, tend to spread a hole or an extra electron too widely, which makes such ions too stable. An anion counts only if it holds its electron, in ωB97M-V and at its own structure, since the energy of one that doesn't depends on the basis.", "CCSD(T)": "On BHandHLYP's determinant of the same state, in x2c-QZVPPall with diffuse s to f functions (on H, x2c-TZVPPall with diffuse s and p). The empty orbitals are cut to the natural ones with fillings over about 10⁻⁴, and MP2 adds the rest. The valence is correlated, with the outer core of groups 1 to 12 and the filled d shell of groups 13 and 14. It isn't extrapolated to a complete basis.", "shared_terms": "Every method's value includes the same spin–orbit shift, from two-component X2C with Boettger's screening, in a split-valence basis, with 30% exact and 70% non-collinear Slater exchange, whose spin part is scaled where a transition metal's spin would otherwise change. In tests that scaling itself lowered a state by up to 0.14 eV (2% of an ionisation energy), and which states had it isn't recorded. The shift can also miss much of a degenerate level's lowering, which matters most in small radicals of heavy metals. Adiabatic values and thresholds are for 0 K, with the same unscaled zero-point energies. Vertical ones have none. An affinity is positive where the anion lies below the neutral.", "neutrals_whose_search_was_refined_in_PBE0-D3(BJ)_in_dft": ["TaBr", "TaCl"]}, "checks_against_measurements": ["On 24 measured vertical ionisation energies of transition metals' compounds (d⁰ and d¹⁰ halides and oxides, metallocenes and two carbonyls), ωB97M-V is off by a mean of 0.22 eV (2.3%), which passes the limit of 5% that was set beforehand, as do its trends. It had no case like this one, so this counts as unchecked.", "On 23 measured adiabatic ionisation energies of transition metals' compounds (small oxides, carbonyls, Cp compounds and three monofluorides), ωB97M-V is off by a mean of 0.22 eV (2.9%), which passes the limit of 5% that was set beforehand, as do its trends. It had no case like this one, so this counts as unchecked.", "On 36 measured adiabatic electron affinities of transition metals' compounds (mostly oxides and carbonyls, with only two halides), ωB97M-V is off by a mean of 0.20 eV (9.8%), which passes the limit of 12% that was set beforehand, as do its trends. It had no case like this one, so this counts as unchecked.", "On 14 measured vertical detachment energies (two thirds of them of metal halides' closed-shell anions), ωB97M-V is off by a mean of 0.13 eV (2.7%), but that is too few to judge. It gave no value for 1 more. Its mean signed error is -2.0%, and its largest is 0.22 eV. Its differences between related molecules are 17% off, and 5 of the 5 that are clearly not zero have the right sign. The other methods' mean errors are PBE0-D3(BJ) 11.1% on 14, r²SCAN-D4 15.0% on 14, B2GP-PLYP-D3(BJ) 5.4% on 14, CCSD(T) 1.2% on 14.", "On 16 measured thresholds of dissociative ionisation (of halomethanes, three hydrides and three carbonyls), ωB97M-V is off by a mean of 0.25 eV (2.1%), which passes the limit of 3% that was set beforehand, as do its trends. It had no case like this one, so this counts as unchecked.", "Vertical affinities and the other thresholds have no check of their own."], "check_of_the_search": "120 of these molecules, of up to 25 atoms, were drawn at random and calculated again from other starts, with twice the search. Of 63 main-group ones, 59 kept their ionisation energies and adiabatic affinity within 0.05 eV (about 0.5% of an ionisation energy), and in 1 a value changed by over 0.2 eV or only one search found the ion. Of 57 with a transition metal, 54 kept their ionisation energies and adiabatic affinity within 0.05 eV (about 0.5% of an ionisation energy), and in none a value changed by over 0.2 eV or only one search found the ion.", "check_in_a_second_code": "Psi4 1.11 repeated ωB97M-V's single points for 56 small molecules drawn at random, from its own first guess and with no search for the electronic state. Of 99 adiabatic ionisation energies and affinities, 88 agree within 0.02 eV (about 0.2% of an ionisation energy, or 1% of an affinity), and 9 differ by over 0.1 eV. In 8 of those Psi4's total energies are the higher, as they would be if it stopped in a higher state. The median difference is 0.3 meV. ", "doubts": ["Some of these results are doubtful; see the notes after them."], "ionisation": {"vertical_ionisation_energy": {"eV": {"ωB97M-V": 8.0, "PBE0-D3(BJ)": 8.02, "r²SCAN-D4": 7.96, "B2GP-PLYP-D3(BJ)": 7.89, "CCSD(T)": 7.99}, "agreement": "They agree on its sign, and span 0.13 eV (2% of ωB97M-V's).", "of_which_eV": {"spin–orbit": -0.18}}, "adiabatic_ionisation_energy": {"eV": {"ωB97M-V": 7.65, "PBE0-D3(BJ)": 7.67, "r²SCAN-D4": 7.6, "B2GP-PLYP-D3(BJ)": 7.6, "CCSD(T)": 7.74}, "agreement": "They agree on its sign, and span 0.14 eV (2% of ωB97M-V's).", "of_which_eV": {"zero-point": 0.01, "spin–orbit": -0.11}}, "the_ion's_relaxation_from_the_neutral's_structure_in_ωB97M-V_eV": -0.42, "the_orbital_that_is_emptied_in_ωB97M-V": {"percent_on": {"Ta 5d": 97}, "rms_radius_Å": 1.3, "without_that_electron_it_is_a": "triplet"}}, "attachment": {"vertical_electron_affinity": {"eV": {"ωB97M-V": 1.7, "PBE0-D3(BJ)": 1.35, "r²SCAN-D4": 1.21, "B2GP-PLYP-D3(BJ)": 1.56, "CCSD(T)": 1.61}, "agreement": "They agree on its sign, and span 0.49 eV (29% of ωB97M-V's).", "of_which_eV": {"spin–orbit": 0.07}}, "adiabatic_electron_affinity": {"eV": {"ωB97M-V": 1.73, "PBE0-D3(BJ)": 1.37, "r²SCAN-D4": 1.23, "B2GP-PLYP-D3(BJ)": 1.59, "CCSD(T)": 1.63}, "agreement": "They agree on its sign, and span 0.50 eV (29% of ωB97M-V's).", "of_which_eV": {"zero-point": 0.0, "spin–orbit": 0.08}}, "anion's_vertical_detachment_energy": {"eV": {"ωB97M-V": 1.78, "PBE0-D3(BJ)": 1.43, "r²SCAN-D4": 1.29, "B2GP-PLYP-D3(BJ)": 1.64, "CCSD(T)": 1.67}, "agreement": "They agree on its sign, and span 0.49 eV (28% of ωB97M-V's).", "of_which_eV": {"spin–orbit": 0.08}}, "the_ion's_relaxation_from_the_neutral's_structure_in_ωB97M-V_eV": -0.02, "the_extra_electron's_orbital_in_the_relaxed_anion_in_ωB97M-V": {"percent_on": {"Ta 6s": 61, "Ta 5d": 35}, "rms_radius_Å": 2.1, "without_that_electron_it_is_a": "quartet"}}, "breaking": {"a_threshold_is": "The least energy that an electron has to bring, for two parts at rest in their lowest forms. An ion can appear later than that, since no barrier or rate of breaking is calculated, and attachment happens only at the molecule's resonances, which aren't calculated either. A negative threshold means that the step gives out energy. To break a bond into neutrals or an ion pair, an electron usually has to excite the molecule first, which can take several eV more than the energy given. Only the breaks that are listed were calculated, and another, such as one within a ligand or the loss of H2 or HX, may need less.", "breaks": [{"parts": [{"species": "TaBr", "name": "tantalum monobromide", "spins": {"TaBr": "triplet", "TaBr⁺": "quartet", "TaBr⁻": "quartet"}, "in_ωB97M-V_eV": {"adiabatic ionisation energy": 7.52, "adiabatic electron affinity": 1.28}}, {"species": "Cl", "name": "chlorine atom", "spins": {"Cl": "doublet", "Cl⁺": "triplet", "Cl⁻": "singlet"}, "in_ωB97M-V_eV": {"adiabatic ionisation energy": 12.99, "adiabatic electron affinity": 3.59}}], "thresholds": [{"bond dissociation energy at 0 K": "TaClBr → TaBr + Cl", "eV": {"ωB97M-V": 4.95, "PBE0-D3(BJ)": 5.31, "r²SCAN-D4": 5.48, "B2GP-PLYP-D3(BJ)": 5.19, "CCSD(T)": 5.05}, "agreement": "They agree on its sign, and span 0.53 eV (11% of ωB97M-V's).", "of_which_eV": {"zero-point": -0.03, "spin–orbit": -0.45}}, {"dissociative ionisation": "e⁻ + TaClBr → TaBr⁺ + Cl + 2 e⁻", "eV": {"ωB97M-V": 12.47, "PBE0-D3(BJ)": 12.46, "r²SCAN-D4": 12.52, "B2GP-PLYP-D3(BJ)": 12.48, "CCSD(T)": 12.5}, "agreement": "They agree on its sign, and span 0.06 eV (0% of ωB97M-V's).", "of_which_eV": {"zero-point": -0.02, "spin–orbit": -0.1}, "dissociation_energy_of_TaClBr⁺_into_these_in_ωB97M-V_eV": 4.82}, {"dissociative ionisation": "e⁻ + TaClBr → TaBr + Cl⁺ + 2 e⁻", "eV": {"ωB97M-V": 17.94, "PBE0-D3(BJ)": 18.28, "r²SCAN-D4": 18.5, "B2GP-PLYP-D3(BJ)": 18.07, "CCSD(T)": 17.95}, "agreement": "They agree on its sign, and span 0.56 eV (3% of ωB97M-V's).", "of_which_eV": {"zero-point": -0.03, "spin–orbit": -0.42}, "dissociation_energy_of_TaClBr⁺_into_these_in_ωB97M-V_eV": 10.29}, {"dissociative attachment": "e⁻ + TaClBr → TaBr⁻ + Cl", "eV": {"ωB97M-V": 3.67, "PBE0-D3(BJ)": 3.94, "r²SCAN-D4": 4.09, "B2GP-PLYP-D3(BJ)": 3.88, "CCSD(T)": 3.74}, "agreement": "They agree on its sign, and span 0.42 eV (11% of ωB97M-V's).", "of_which_eV": {"zero-point": -0.03, "spin–orbit": -0.39}, "dissociation_energy_of_TaClBr⁻_into_these_in_ωB97M-V_eV": 5.41}, {"dissociative attachment": "e⁻ + TaClBr → TaBr + Cl⁻", "eV": {"ωB97M-V": 1.37, "PBE0-D3(BJ)": 1.79, "r²SCAN-D4": 1.91, "B2GP-PLYP-D3(BJ)": 1.68, "CCSD(T)": 1.53}, "agreement": "They agree on its sign, and span 0.54 eV (39% of ωB97M-V's).", "of_which_eV": {"zero-point": -0.03, "spin–orbit": -0.41}, "dissociation_energy_of_TaClBr⁻_into_these_in_ωB97M-V_eV": 3.1}, {"ion pair": "e⁻ + TaClBr → TaBr⁺ + Cl⁻ + e⁻", "eV": {"ωB97M-V": 8.89, "PBE0-D3(BJ)": 8.94, "r²SCAN-D4": 8.95, "B2GP-PLYP-D3(BJ)": 8.98, "CCSD(T)": 8.98}, "agreement": "They agree on its sign, and span 0.09 eV (1% of ωB97M-V's).", "of_which_eV": {"zero-point": -0.02, "spin–orbit": -0.06}}]}, {"parts": [{"species": "TaCl", "name": "tantalum monochloride", "spins": {"TaCl": "triplet", "TaCl⁺": "quartet", "TaCl⁻": "quartet"}, "in_ωB97M-V_eV": {"adiabatic ionisation energy": 7.61, "adiabatic electron affinity": 1.12}}, {"species": "Br", "name": "bromine atom", "spins": {"Br": "doublet", "Br⁺": "triplet", "Br⁻": "singlet"}, "in_ωB97M-V_eV": {"adiabatic ionisation energy": 11.71, "adiabatic electron affinity": 3.23}}], "thresholds": [{"bond dissociation energy at 0 K": "TaClBr → TaCl + Br", "eV": {"ωB97M-V": 4.16, "PBE0-D3(BJ)": 4.62, "r²SCAN-D4": 4.8, "B2GP-PLYP-D3(BJ)": 4.52, "CCSD(T)": 4.33}, "agreement": "They agree on its sign, and span 0.64 eV (15% of ωB97M-V's).", "of_which_eV": {"zero-point": -0.02, "spin–orbit": -0.54}}, {"dissociative ionisation": "e⁻ + TaClBr → TaCl⁺ + Br + 2 e⁻", "eV": {"ωB97M-V": 11.77, "PBE0-D3(BJ)": 11.89, "r²SCAN-D4": 11.96, "B2GP-PLYP-D3(BJ)": 11.94, "CCSD(T)": 11.88}, "agreement": "They agree on its sign, and span 0.19 eV (2% of ωB97M-V's).", "of_which_eV": {"zero-point": -0.01, "spin–orbit": -0.19}, "dissociation_energy_of_TaClBr⁺_into_these_in_ωB97M-V_eV": 4.12}, {"dissociative ionisation": "e⁻ + TaClBr → TaCl + Br⁺ + 2 e⁻", "eV": {"ωB97M-V": 15.87, "PBE0-D3(BJ)": 16.37, "r²SCAN-D4": 16.61, "B2GP-PLYP-D3(BJ)": 16.19, "CCSD(T)": 16.01}, "agreement": "They agree on its sign, and span 0.74 eV (5% of ωB97M-V's).", "of_which_eV": {"zero-point": -0.02, "spin–orbit": -0.59}, "dissociation_energy_of_TaClBr⁺_into_these_in_ωB97M-V_eV": 8.22}, {"dissociative attachment": "e⁻ + TaClBr → TaCl⁻ + Br", "eV": {"ωB97M-V": 3.03, "PBE0-D3(BJ)": 3.39, "r²SCAN-D4": 3.53, "B2GP-PLYP-D3(BJ)": 3.36, "CCSD(T)": 3.18}, "agreement": "They agree on its sign, and span 0.50 eV (17% of ωB97M-V's).", "of_which_eV": {"zero-point": -0.03, "spin–orbit": -0.5}, "dissociation_energy_of_TaClBr⁻_into_these_in_ωB97M-V_eV": 4.76}, {"dissociative attachment": "e⁻ + TaClBr → TaCl + Br⁻", "eV": {"ωB97M-V": 0.93, "PBE0-D3(BJ)": 1.36, "r²SCAN-D4": 1.47, "B2GP-PLYP-D3(BJ)": 1.28, "CCSD(T)": 1.07}, "agreement": "They agree on its sign, and span 0.54 eV (58% of ωB97M-V's).", "of_which_eV": {"zero-point": -0.02, "spin–orbit": -0.39}, "dissociation_energy_of_TaClBr⁻_into_these_in_ωB97M-V_eV": 2.66}, {"ion pair": "e⁻ + TaClBr → TaCl⁺ + Br⁻ + e⁻", "eV": {"ωB97M-V": 8.54, "PBE0-D3(BJ)": 8.62, "r²SCAN-D4": 8.63, "B2GP-PLYP-D3(BJ)": 8.7, "CCSD(T)": 8.62}, "agreement": "They agree on its sign, and span 0.16 eV (2% of ωB97M-V's).", "of_which_eV": {"zero-point": -0.01, "spin–orbit": -0.03}}]}], "notes": ["In ωB97M-V the lowest dissociative ionisation here is e⁻ + TaClBr → TaCl⁺ + Br + 2 e⁻, at 11.77 eV. It's the lowest in the other methods too.", "In ωB97M-V the lowest dissociative attachment here is e⁻ + TaClBr → TaCl + Br⁻, at 0.93 eV. It's the lowest in the other methods too."]}, "structures": [{"species": "TaClBr", "spin": "quartet", "⟨S²⟩_in_ωB97M-V": 3.76, "spins_relaxed": ["doublet", "quartet"], "electronic_energies_of_other_low_spins_over_this_one_eV": {"doublet": {"ωB97M-V": -0.02, "PBE0-D3(BJ)": 0.25, "r²SCAN-D4": 0.16, "B2GP-PLYP-D3(BJ)": 0.14, "note": "This is a mixture of spins (⟨S²⟩ is 1.12 in ωB97M-V), so the pure doublet's gap may differ much."}}, "starts_relaxed": {"by the learned potential": 18, "by DFT": 10}, "in_ωB97X-D3(BJ)": {"parts": [{"part": "Ta", "count": 1, "Hirshfeld_charge_e": 0.34, "Hirshfeld_spin": 2.94}, {"part": "Cl", "count": 1, "distances_Å": {"Ta–Cl": 2.293}, "Hirshfeld_charge_e": -0.18, "Hirshfeld_spin": 0.03}, {"part": "Br", "count": 1, "distances_Å": {"Ta–Br": 2.438}, "Hirshfeld_charge_e": -0.16, "Hirshfeld_spin": 0.03}], "angles_degrees": {"Br–Ta–Cl": [179]}, "zero_point_energy_eV": 0.043, "harmonic_wavenumbers_cm⁻¹": "20 21 264 392", "atoms_Å": "Ta 0.000 0.000 0.000; Cl 2.158 -0.158 0.758; Br -2.295 0.120 -0.815"}}, {"species": "TaClBr⁺", "spin": "triplet", "⟨S²⟩_in_ωB97M-V": 2.01, "spins_relaxed": ["singlet", "triplet", "quintet"], "electronic_energies_of_other_low_spins_over_this_one_eV": {"singlet": {"ωB97M-V": 0.14, "PBE0-D3(BJ)": 0.21, "r²SCAN-D4": 0.18, "B2GP-PLYP-D3(BJ)": 0.18, "note": "This is a mixture of spins (⟨S²⟩ is 0.92 in ωB97M-V), so the pure singlet's gap may differ much. It's probably about twice as large."}}, "starts_relaxed": {"by the learned potential": 54, "by DFT": 16}, "in_ωB97X-D3(BJ)": {"parts": [{"part": "Ta", "count": 1, "Hirshfeld_charge_e": 0.86, "Hirshfeld_spin": 1.93}, {"part": "Cl", "count": 1, "distances_Å": {"Ta–Cl": 2.198}, "Hirshfeld_charge_e": 0.04, "Hirshfeld_spin": 0.04}, {"part": "Br", "count": 1, "distances_Å": {"Ta–Br": 2.336}, "Hirshfeld_charge_e": 0.1, "Hirshfeld_spin": 0.03}], "angles_degrees": {"Br–Ta–Cl": [121]}, "zero_point_energy_eV": 0.054, "harmonic_wavenumbers_cm⁻¹": "76 324 468", "atoms_Å": "Ta 0.000 0.000 0.000; Cl 1.541 -1.108 1.108; Br -2.176 -0.827 -0.192"}}, {"species": "TaClBr⁻", "spin": "triplet", "⟨S²⟩_in_ωB97M-V": 2.02, "spins_relaxed": ["singlet", "triplet", "quintet"], "electronic_energies_of_other_low_spins_over_this_one_eV": {"singlet": {"ωB97M-V": 0.32, "PBE0-D3(BJ)": 0.2, "r²SCAN-D4": -0.09, "B2GP-PLYP-D3(BJ)": 0.21, "note": "This is a mixture of spins (⟨S²⟩ is 1.00 in ωB97M-V), so the pure singlet's gap may differ much. It's probably about twice as large."}}, "starts_relaxed": {"by the learned potential": 54, "by DFT": 21}, "in_ωB97X-D3(BJ)": {"parts": [{"part": "Ta", "count": 1, "Hirshfeld_charge_e": -0.33, "Hirshfeld_spin": 1.97}, {"part": "Cl", "count": 1, "distances_Å": {"Ta–Cl": 2.338}, "Hirshfeld_charge_e": -0.33, "Hirshfeld_spin": 0.02}, {"part": "Br", "count": 1, "distances_Å": {"Ta–Br": 2.493}, "Hirshfeld_charge_e": -0.34, "Hirshfeld_spin": 0.02}], "angles_degrees": {"Br–Ta–Cl": [179]}, "zero_point_energy_eV": 0.041, "harmonic_wavenumbers_cm⁻¹": "52 52 221 334", "atoms_Å": "Ta 0.000 0.000 0.000; Cl 2.212 -0.123 0.748; Br -2.366 0.124 -0.776"}}], "notes_on_the_results": {"doubts": ["The spin–orbit shift, which is only rough for a transition metal's ions, is 0.59 eV for e⁻ + TaClBr → TaCl + Br⁺ + 2 e⁻ (and over 0.3 eV for 7 more thresholds).", "The methods disagree on the spin of TaClBr: the doublet is lower in ωB97M-V, by up to 0.02 eV. The relaxed TaClBr is taken as the quartet in every method.", "The methods disagree on the spin of TaClBr⁻: the singlet is lower in r²SCAN-D4, by up to 0.09 eV. The relaxed TaClBr⁻ is taken as the triplet in every method.", "The methods disagree on the spin of TaBr: the quintet is lower in PBE0-D3(BJ) and r²SCAN-D4, by up to 0.28 eV. The relaxed TaBr is taken as the triplet in every method.", "The methods disagree on the spin of TaBr: the singlet is lower in r²SCAN-D4, by up to 0.02 eV. The relaxed TaBr is taken as the triplet in every method.", "In the reference determinant of B2GP-PLYP-D3(BJ), TaBr is a mixture of spins (⟨S²⟩ is 2.40, against 2.00 for a pure triplet), which makes B2GP-PLYP-D3(BJ) less sure.", "The methods disagree on the spin of TaCl: the quintet is lower in PBE0-D3(BJ) and r²SCAN-D4, by up to 0.22 eV. The relaxed TaCl is taken as the triplet in every method.", "In the reference determinant of B2GP-PLYP-D3(BJ), TaCl is a mixture of spins (⟨S²⟩ is 2.36, against 2.00 for a pure triplet), which makes B2GP-PLYP-D3(BJ) less sure."]}, "run_times": ["search over shapes, conformers and spins, with the learned potential OrbMol-v2 (3 atoms): 13 s on 4 vCPUs (AMD EPYC).", "ωB97X-D3(BJ) relaxations of a neutral species, with its vibrations, and its single points in four functionals and with spin–orbit coupling, and its ions at that structure, its Hartree–Fock orbitals and its dipole in small fields, in PySCF, 5 runs (1 to 3 atoms): 18 to 859 s each on 4 vCPUs (AMD EPYC, Intel Xeon).", "CCSD(T) in a quadruple-zeta basis, in PySCF, 6 runs (3 atoms): 287 to 491 s each on 8 vCPUs (AMD EPYC).", "search over the ions' shapes, conformers and spins, with the learned potential OrbMol-v2 (3 atoms): 23 s on 4 vCPUs (AMD EPYC).", "ωB97X-D3(BJ) relaxations of a cation, with its vibrations, and its single points in four functionals and with spin–orbit coupling, in PySCF, 5 runs (1 to 3 atoms): 14 to 661 s each on 4 vCPUs (AMD EPYC).", "ωB97X-D3(BJ) relaxations of an anion, with its vibrations, and its single points in four functionals and with spin–orbit coupling, in PySCF, 5 runs (1 to 3 atoms): 13 to 1,090 s each on 4 vCPUs (AMD EPYC).", "CCSD(T) in a quadruple-zeta basis, in PySCF, 12 runs (1 to 2 atoms): 6 to 391 s each on 4 vCPUs (AMD EPYC, Intel Xeon)."]}